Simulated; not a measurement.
{"formula": "Ag8SiS6", "space_group": "Pna2_1", "property": "relaxed structure and ground state", "method": {"name": "vdW-DF3-opt2", "program": "VASP 6.6.1", "in_general": "The crystal is relaxed with density functional theory in VASP, a plane-wave PAW code, using vdW-DF3-opt2, a nonlocal van der Waals functional, with spin. DFT starts from a learned potential's guess (PET-MAD or PET-OMat) where that lies near the starting structure, and from the starting structure too where the guess goes far. A few collinear magnetic orders are tried wherever a moment survives, and the relaxation keeps the starting symmetry unless such an order lowers it. All this is at 0 K, for perfectly ordered crystals, without zero-point energy, spin–orbit coupling or a Hubbard U. VASP gives the energies, forces and stresses, and our own optimiser moves the atoms and the cell, with the stress corrected for the finite cutoff."}, "structure": {"cell": {"a": 15.015, "b": 7.401, "c": 10.509}, "sites": [["Ag", "4a", 0.0116, 0.0193, 0], ["Ag", "4a", 0.0607, 0.2364, 0.2235], ["Ag", "4a", 0.0686, 0.5834, 0.8981], ["Ag", "4a", 0.0902, 0.6115, 0.582], ["Ag", "4a", 0.1344, 0.2764, 0.7529], ["Ag", "4a", 0.2214, 1.01, 0.9662], ["Ag", "4a", 0.2318, 0.8816, 0.5676], ["Ag", "4a", 0.2414, 0.6386, 0.7831], ["Si", "4a", 0.1231, 0.7333, 0.2342], ["S", "4a", 0.0063, 0.726, 0.1164], ["S", "4a", 0.115, 0.8428, 0.7522], ["S", "4a", 0.1221, 0.5022, 0.3587], ["S", "4a", 0.117, 0.2785, -0.0097], ["S", "4a", 0.1281, 0.9687, 0.3558], ["S", "4a", 0.2363, 0.7311, 0.1101]], "relaxed_in": "vdW-DF3-opt2", "starting_structure": "a measured one from the Crystallography Open Database", "before_relaxation": {"space_group": "Pna2_1", "cell": {"a": 15.024, "b": 7.428, "c": 10.533}, "sites": [["Ag", "4a", 0.0158, 0.0078, 0], ["Ag", "4a", 0.0637, 0.2269, 0.2363], ["Ag", "4a", 0.0714, 0.5629, 0.9174], ["Ag", "4a", 0.0784, 0.5937, 0.5898], ["Ag", "4a", 0.1269, 0.2193, 0.7771], ["Ag", "4a", 0.2237, 0.9933, 0.9751], ["Ag", "4a", 0.2279, 0.8862, 0.5801], ["Ag", "4a", 0.2399, 0.6138, 0.7905], ["Si", "4a", 0.1235, 0.7294, 0.2498], ["S", "4a", 0.01, 0.7291, 0.1302], ["S", "4a", 0.114, 0.811, 0.7609], ["S", "4a", 0.1222, 0.4943, 0.3654], ["S", "4a", 0.1227, 0.2663, 0.0009], ["S", "4a", 0.1277, 0.9569, 0.3667], ["S", "4a", 0.2358, 0.7335, 0.1281]]}}, "values": {"volume_Å3_per_atom": 19.46, "density_g_per_cm3": 6.16, "formation_energy_eV_per_atom": -0.217, "band_gap_eV": 0.64, "least_direct_gap_eV": 0.64, "magnetic_order": "none"}, "measured": ["Measured at an unlisted temperature: a = 15.024 Å, b = 7.428 Å and c = 10.533 Å (Zeitschrift für Naturforschung B 32, 373, 1977; COD 7209375). The relaxed volume is 0.7% smaller. In the measured cell, the relaxed fractional coordinates put the farthest atom 0.46 Å from its measured place. One Ag atom's 2 nearest Ag in the measured crystal lie at a mean of 3.07 Å, and in the relaxed one the same atoms lie at a mean of 2.91 Å. Either the calculation or the measurement may be at fault, since published coordinates are often much less sure than the cell."], "notes_on_the_results": {"notes": ["Relaxed Ag₈SiS₆: space group Pna2_1, 60 atoms in the primitive cell, 19.46 Å³ per atom, 6.16 g/cm³", "Neighbours: Ag1 has 4 S (2 at 2.49, 1 at 2.59 and 1 at 3.30 Å) and 3 Ag (1 at 2.94, 1 at 3.17 and 1 at 3.25 Å) [AgS₄, with angles of 86 to 135°; 1 more S at 3.42 Å]. Ag2 has 4 S at 2.60 to 2.72 Å and 4 Ag at 2.93 to 3.12 Å [AgS₄ tetrahedron, angles 98 to 118°]. Ag3 has 4 S at 2.55 to 2.96 Å and 3 Ag (1 at 2.89, 1 at 2.91 and 1 at 2.99 Å) [AgS₄, with angles of 82 to 144°; 1 more S at 3.54 Å]. Ag4 has 4 S (2 at 2.50 to 2.53, 1 at 2.91 and 1 at 3.36 Å, the nearest two 149° apart) and 8 Ag at 2.92 to 3.39 Å [1 more S at 3.60 Å]. Ag5 and Ag6 have 4 S (3 at 2.48 to 2.61 and 1 at 3.02 to 3.22 Å) and 4 Ag at 2.91 to 3.26 Å. Ag7 has 4 S at 2.53 to 2.79 Å and 3 Ag (1 at 2.90, 1 at 2.92 and 1 at 3.03 Å) [AgS₄, with angles of 91 to 143°]. Ag8 has 2 S at 2.45 Å (168° apart) and 5 Ag at 2.89 to 3.14 Å. Si has 4 S (1 at 2.14, 2 at 2.15 and 1 at 2.16 Å) [SiS₄ tetrahedron, angles 106 to 113°]. S1 and S5 have 1 Si at 2.15 to 2.16 Å and 4 Ag at 2.45 to 2.91 Å. S2 has 8 Ag at 2.45 to 3.30 Å. S3 has 1 Si at 2.15 Å and 4 Ag (3 at 2.53 to 2.61 and 1 at 2.96 Å). S4 has 7 Ag (6 at 2.49 to 2.61 and 1 at 3.36 Å). S6 has 1 Si at 2.14 Å and 3 Ag (1 at 2.48, 1 at 2.57 and 1 at 2.67 Å). The shortest Ag–Si distance is 3.65 Å.", "DFT ends in this structure both from the starting structure and from a learned potential's guess.", "Formation energy: −0.217 eV per atom, from fcc Ag (space group Fm-3m), Si (space group Fd-3m) and orthorhombic S₈ (space group Fddd).", "Magnetism: no moments survive from a start with parallel spins.", "Band gap (vdW-DF3-opt2): 0.64 eV, direct, at Γ."]}, "run_times": {"this_calculation": ["The learned potential PET-MAD, first guess at the structure, which DFT may not use (60 atoms): 17 s on 4 vCPUs (Intel Xeon).", "VASP, vdW-DF3-opt2 single point, 5 runs (60 atoms): from 12 min (4 k-points, spin-polarised, light settings) to 34 min (32 k-points) on 32 vCPUs (AMD EPYC), summing to 1.9 h.", "The learned potential PET-OMat, finite-difference Hessian to precondition DFT's relaxation, 2 runs (60 atoms): 24 to 32 s each on 4 vCPUs (AMD EPYC).", "VASP, vdW-DF3-opt2 relaxation, 2 runs (60 atoms): 85 min (4 k-points, 10 steps) and 89 min (12 k-points, 6 steps) on 32 vCPUs.", "VASP, vdW-DF3-opt2 single point with band energies (60 atoms, 16 k-points, bands at 62 k-points): 2.1 h on 32 vCPUs (Intel Xeon).", "Together these used 221 vCPU-hours."]}}